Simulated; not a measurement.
{"material": "amorphous Zn₄₂Ga₃₀Sn₁₄W₁₄ oxide", "nominal_atomic_percent": {"Ga": 11.67, "O": 61.09, "Sn": 5.45, "W": 5.45, "Zn": 16.34}, "how_its_cells_were_made": "The learned potential PET-MAD-S 1.6 cooled 6 melts of about 102 atoms (starting temperature 2800 to 3400 K) at 62 to 74 K/ps, with its pressure corrected to DFT's, to 45% of their starting temperature, and then to 300 K in a few ps. VASP, in r²SCAN+rVV10 without spin, then relaxed each glass's atoms and volume at 0 K. Springs kept the hot anions from pairing. So fast a quench leaves more disorder than a real glass has, and the composition may really crystallise or unmix.", "cell": "Number 3 of 6. One cell's values scatter about the glass's.", "atoms_in_the_cell": {"Ga": 12, "O": 63, "Sn": 5, "W": 6, "Zn": 17}, "structure": {"method": "A learned potential's quench, last relaxed in r²SCAN+rVV10 by our DFT code.", "cubic_cell_side_angstrom": 10.998, "positions_angstrom": {"Ga": [[1.35, 5.8, 6.56], [3.02, 1.56, 9.19], [1.47, 0.21, 6.63], [0.19, 3.24, 5.91], [9.18, 5.68, 1.83], [3.4, 3.42, 6.69], [3.49, 6.45, 0.9], [10.45, 9.87, 0.18], [4.61, 3.71, 1.38], [8.63, 0.47, 10.27], [7.54, 3.48, 0.84], [9.52, 7.2, 10.08]], "O": [[8.02, 5.09, 6.38], [6.59, 1.95, 7.86], [2.28, 6.97, 2.34], [4.03, 8.89, 3.84], [0.72, 9.65, 7.31], [2.43, 1.65, 10.94], [9.25, 3.79, 1.66], [4.53, 5.43, 2.14], [6.41, 7.46, 5.6], [3.84, 3.0, 8.44], [6.91, 10.74, 9.84], [7.72, 7.47, 9.8], [1.65, 4.0, 6.93], [3.13, 4.33, 0.16], [2.0, 6.79, 10.71], [10.15, 5.8, 9.14], [10.46, 5.97, 3.33], [5.74, 6.53, 8.16], [0.88, 1.47, 5.35], [8.72, 10.12, 0.71], [10.66, 0.64, 10.64], [9.06, 7.6, 5.06], [9.21, 0.62, 8.47], [1.41, 3.82, 4.28], [10.16, 0.37, 3.2], [6.12, 3.82, 4.68], [7.97, 1.63, 2.84], [2.4, 0.27, 2.97], [9.73, 3.4, 4.58], [10.03, 2.93, 7.43], [10.49, 8.75, 9.65], [9.99, 7.02, 0.85], [2.13, 6.58, 5.09], [7.58, 9.73, 3.98], [3.58, 7.95, 6.65], [7.12, 4.5, 8.99], [0.76, 9.56, 1.41], [0.94, 4.71, 1.6], [7.46, 1.54, 5.42], [5.03, 6.06, 10.63], [2.41, 9.64, 10.04], [7.85, 1.9, 0.06], [1.84, 6.6, 8.14], [4.38, 0.32, 9.22], [1.57, 1.24, 8.14], [4.73, 10.81, 0.86], [5.02, 8.81, 9.21], [8.43, 9.36, 6.96], [7.9, 5.81, 3.24], [5.31, 1.02, 3.56], [6.31, 3.38, 2.28], [1.15, 8.84, 4.47], [4.11, 8.27, 0.75], [4.32, 4.99, 6.56], [5.51, 2.97, 10.93], [5.95, 9.94, 6.54], [2.89, 10.36, 5.8], [3.16, 2.91, 2.22], [0.71, 3.53, 10.12], [10.63, 5.34, 6.17], [7.6, 5.33, 0.41], [3.67, 2.19, 5.4], [0.75, 2.16, 1.96]], "Sn": [[2.41, 2.07, 3.91], [1.41, 5.61, 3.43], [9.93, 2.34, 2.9], [6.08, 0.08, 8.1], [9.15, 5.53, 4.81]], "W": [[2.83, 8.68, 5.12], [6.58, 2.17, 4.01], [4.13, 9.57, 10.53], [6.6, 6.04, 9.8], [7.72, 8.7, 5.45], [1.68, 3.37, 0.66]], "Zn": [[1.41, 8.47, 8.75], [8.47, 10.62, 2.55], [4.24, 10.55, 2.79], [1.49, 0.41, 1.07], [1.01, 5.52, 9.66], [5.42, 8.25, 7.25], [0.66, 10.24, 3.34], [9.32, 4.77, 7.79], [5.66, 3.18, 9.0], [0.9, 7.59, 1.11], [10.88, 1.82, 8.97], [8.39, 1.93, 7.12], [6.16, 5.19, 6.33], [3.76, 6.29, 7.84], [9.95, 9.91, 7.95], [5.99, 1.08, 0.08], [6.11, 5.27, 3.16]]}}, "density": {"method": "The volume that VASP's r²SCAN+rVV10 gave after the learned potential's quench.", "known_error": "It was 4% from the measured density (root mean square) in 45 oxide glasses and dense films.", "g_per_cm3": 5.81}, "thermal_conductivity": {"method": "Calculated by the harmonic theory of Allen and Feldman, in r²SCAN+rVV10 without spin, by our plane-wave PAW DFT code. That relaxed the cell's atoms again at its volume, to 0.003 eV/Å, and found its force constants by perturbation theory, at 500 eV and Γ. They were interpolated to 4×4×4 wavevectors, with the long-ranged forces of the Born charges. A mode's diffusivity sums its couplings to the others by the heat flux, and we gave that sum's delta function a Gaussian's standard deviation of 0.98 meV, which is four spacings of the lower half of the modes. The modes have Bose–Einstein statistics, and the structure is frozen at every temperature. Anharmonicity, the long free paths of sound waves, any electrons' heat and a film's interfaces are left out.", "known_error": "It usually reads low, and it failed its check on films. For about 55 bulk oxide glasses at room temperature, it gave a median 0.8 of the measured value, and 0.65 to 1.1 for eight in ten. About a quarter of those were measured as diffusivities, which we multiplied by our own heat capacities. For 19 oxide and nitride films the median was 0.8 too, but that range was 0.5 to 1.6, and it predicted the changes between one laboratory's films no better than assuming none. In–Zn and In–Ga–Zn oxides read 0.45 to 0.75, and no oxide of Hf or Zr could be checked. Other temperatures are nearly unchecked, and the cold values can be much lower still, as Si₃N₄'s was at 100 K.", "at_300_k_w_per_m_k": 0.687, "along_x_y_and_z_at_300_k_w_per_m_k": [0.693, 0.652, 0.715], "by_temperature_w_per_m_k": {"100 K": 0.41, "150 K": 0.525, "200 K": 0.6, "250 K": 0.651, "300 K": 0.687, "400 K": 0.732, "500 K": 0.757, "600 K": 0.772}}, "dielectric_response": {"method": "Perturbation theory in r²SCAN+rVV10 by our DFT code, on a shifted 2×2×2 mesh, with the ions' part from the harmonic modes at Γ. One soft mode can dominate that part in a cell.", "known_error": "These weren't themselves checked against measurements. In 356 oxide cells both constants were a median 2% above those of a method in VASP, whose static constant erred by about 25% against measured oxides. That one was 1.6 to 1.8 times too high for five of nine films with much La or Zr, and only 0.4 to 0.6 of the four highest measured constants, those of Nb₂O₅, SrTa₂O₆, LaLuO₃ and a bismuth borate.", "electronic_dielectric_constant": 3.81, "static_dielectric_constant": 17.9, "mean_born_charges_e": {"Ga": 2.99, "O": -1.97, "Sn": 3.89, "W": 5.2, "Zn": 2.21}}, "run_times": ["r²SCAN+rVV10 relaxation, perturbation theory with a field and Allen–Feldman sums in our DFT code (103 atoms): 669 s on 16 vCPUs (AMD EPYC)."]}